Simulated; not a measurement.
{"formula": "BaPdCuSi", "space_group": "R3m", "property": "orbital make-up of the electronic states", "method": {"name": "r²SCAN, with Löwdin's projections of the states", "program": "our DFT code", "known_error": "In our tests on 61 crystals, our DFT code and VASP agreed within 0.05 eV on a centre and 1 point on a share nine times in ten, but another choice of orbitals often changes a share by 10 to 60% of itself, and typically moves a centre by 0.1 eV, or by 0.3 for an early metal's d and 0.7 for a metal's p."}, "notes": ["Our DFT code projects the states on free atoms' orbitals, made orthogonal by Löwdin's method, and our own script averages over energy, so counts and shares are approximate.", "A shell's centre is the mean energy of the middle 80% of its filled states, over all its element's atoms, and its marks are the means around their 10% and 90% points. Its count includes its share of the bonds, so a formally empty shell has one too.", "Energies are from the Fermi level, and states are counted down to −12 eV, or −17 for Ba 5p and Si 3p. A shell may have gaps between its marks, so its centre is a mean and needn't be a level. Weight in a distant band can pull a mark far out, and the centre too.", "Densities of states are of both spins, and are converged to about 5%, except beside narrow peaks and in dips. Those at the Fermi level are averaged over about 0.1 eV, so beside a steep edge they take in its tail.", "The rest of the states lies in shells that aren't named, such as most elements' outer s, or in no orbital, as between the atoms. Most metals' empty p shells aren't projected on, so their neighbours' counts and shares take in part of that weight.", "The empty d shell of Ba is projected on for the shares, and not for the counts.", "The d shell of Ba is wide enough to take in part of the neighbours' states, so its weight at the Fermi level can be too high.", "These states are calculated without spin–orbit coupling, which would split Ba 5p."], "structure": {"cell": {"a": 4.258, "c": 16.945}, "sites": [["Ba", "3a", 0, 0, 0], ["Pd", "3a", 0, 0, 0.1915], ["Cu", "3a", 0, 0, 0.8121], ["Si", "3a", 0, 0, 0.502]], "relaxed_in": "r²SCAN", "starting_structure": "a calculated one from the Alexandria database"}, "values": {"filled_shells": {"Ba 5p": {"electrons_per_atom": 6.0, "centre_eV": -13.99, "lower_mark_eV": -14.3, "upper_mark_eV": -13.7}, "Pd 4d": {"electrons_per_atom": 9.4, "centre_eV": -3.5, "lower_mark_eV": -5.2, "upper_mark_eV": -2.0}, "Cu 3d": {"electrons_per_atom": 9.8, "centre_eV": -3.2, "lower_mark_eV": -4.4, "upper_mark_eV": -2.3}, "Si 3p": {"electrons_per_atom": 3.5, "centre_eV": -2.92, "lower_mark_eV": -5.7, "upper_mark_eV": -0.4}}, "states_at_the_fermi_level_per_eV_per_atom": 0.39, "mean_states_per_eV_per_atom_in_ranges_from_the_fermi_level": {"−1.5 to 0 eV": 0.47, "−0.3 to 0 eV": 0.47, "0 to 0.3 eV": 0.38, "0 to 1.5 eV": 0.47}, "shares_at_the_fermi_level_percent": {"Si 3p": 34, "Ba 5d": 27, "Pd 4d": 16, "Cu 3d": 8, "the rest": 15}, "states_at_the_fermi_level_per_eV_per_atom_of_its_element": {"Ba 5d": 0.42, "Pd 4d": 0.24, "Cu 3d": 0.13, "Si 3p": 0.53}}, "ground_state": {"method": "r²SCAN", "program": "our DFT code", "energy_above_hull_meV_per_atom": 96, "magnetic_order": "none"}, "notes_on_the_results": {"notes": ["Within 1.5 eV of the Fermi level the density of states, per eV and atom and averaged over about 0.1 eV, is highest (0.73) at the upper end of that range. Within 1.5 eV of the Fermi level it is lowest (0.30) at +1.25 eV."]}, "run_times": {"this_property": ["Our DFT code, r²SCAN single point with density of states, 2 runs (4 atoms, 10×10×10 k-mesh, 18×18×18 k-mesh for the density of states): 11 to 14 s each on 16 vCPUs (AMD EPYC).", "Of these, the runs added for the analysis of the shells (methods run: r²SCAN) used 3.7 vCPU-minutes.", "Of these, the runs added for the analysis of the Fermi level (methods run: r²SCAN) used 2.9 vCPU-minutes.", "A calculation may also rest on runs that weren't added for it."]}}